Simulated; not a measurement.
{"formula": "Cu2Cd0.5Mn0.5SnS4", "space_group": "I-42m", "property": "random alloy", "of": {"alloy": "Cu2Cd1-xMnxSnS4", "x": 0.5}, "method": {"name": "r²SCAN on a special quasirandom cell of 128 atoms, at 0 K and without the entropy of mixing; the gap is HSE06's without spin–orbit coupling, from that cell's highest filled level to its lowest empty one", "program": "The DFT code, and icet 4.0 for the arrangement", "known_error": "We have no test on such alloys, and in our tests on seven alloys with a gap and no moments, whose interaction parameters were between 0 and 0.25 eV, those lay 0.03 eV from measured or fitted values on average, usually above."}, "notes": ["In our tests two codes' mixing energies differed by up to 1.3 meV per atom, which here would be 0.04 eV in the interaction parameter.", "Without a U, r²SCAN's gap in a compound with moments on an open d shell can be several times too narrow, or missing.", "r²SCAN can choose the wrong magnetic order for an end member, or give one to a crystal that really has none.", "The distances are means over each shared site's 4 nearest atoms."], "values": {"band_gap_eV": null, "mixing_energy_meV_per_atom": 1.2, "interaction_parameter_eV_per_shared_site": 0.038, "formation_energy_eV_per_atom": -0.564, "net_spin_moment_μB_per_atom": 0.0, "mean_sizes_of_spin_moments_in_atomic_spheres_μB": {"Mn": 4.16}, "density_g_per_cm3": 4.58, "volume_Å3_per_atom": 20.74, "volume_above_vegards_law_percent": 0.0, "mean_nearest_neighbour_distances_Å": {"Cd–S": 2.54, "Mn–S": 2.42}}, "structure": {"cell": {"a": 5.531, "c": 10.848}, "sites": [["Cu", "4d", 0, 0.5, 0.25], [{"Cd": 0.5, "Mn": 0.5}, "2a", 0, 0, 0], ["Sn", "2b", 0, 0, 0.5], ["S", "8i", 0.2467, 0.2467, 0.3628]], "relaxed_in": "r²SCAN", "starting_structure": "one between the relaxed Cu2CdSnS4 and Cu2MnSnS4, both begun in the structure of Cu2CdSnS4, which is a calculated one from the Materials Project"}, "ground_state": {"method": "r²SCAN", "program": "dft", "energy_above_hull_meV_per_atom": 8}, "notes_on_the_results": {"notes": ["Its gap in HSE06 has no value. The magnetic cell is over our size limit for HSE06, of about 1370 valence electrons.", "Among measured and predicted phases the hull is of Cu3SnS4 (I-42m), CdS (P6_3mc), MnS (F-43m) and SnS (Pnma), and lies 7 meV per atom below the end members in this structure, from which the mixing energy is taken.", "The cell's spins were started in the antiferromagnetic order that was found for Cu2MnSnS4. No other start was tried, so a lower state may exist, and a real alloy's spins may be disordered. The mixing energy is taken from each end member's own lowest state, which for Cu2CdSnS4 has no moments.", "The structure is the supercell's average, in Cu2CdSnS4's symmetry, and the atoms lie up to 0.08 Å from its sites. A learned potential took the relaxation's first steps, and DFT finished it.", "The formation energy is relative to fcc Cu, hcp Cd, antiferromagnetic δ-Mn (lower in r²SCAN than its usual form), grey Sn and orthorhombic S₈.", "The MnS on the hull lies 45 meV per atom below its usual form, which is in space group Fm-3m (COD 9008675)."]}, "run_times": {"this_property": ["r²SCAN single point, 6 runs (8 atoms): from 3 s (75 k-points) to 8 s (256 k-points) on 4 vCPUs (AMD EPYC 9R45), summing to 34 s.", "r²SCAN relaxation (8 atoms, 147 k-points, 4 steps): 13 s on 4 vCPUs (Intel Xeon 6975P-C).", "r²SCAN single point with band energies, 2 runs (8 atoms, 147 k-points): 5 s (bands at 3 k-points) and 18 s (bands at 90 k-points) on 4 vCPUs (AMD EPYC).", "r²SCAN+SOC single point with band energies, 2 runs (8 atoms, 75 k-points): 16 s (with a search for the band edges over many further k-points) and 22 s (bands at 8 k-points) on 4 vCPUs.", "The learned potential PET-OMat, first guess at the structure, which DFT may not use (8 atoms): 9 s on 4 vCPUs (AMD EPYC).", "r²SCAN single point, 7 runs (spin-polarised): from 7 s (8 atoms, 75 k-points, light settings) to 24 s (16 atoms, 64 k-points, light settings) on 4 vCPUs (AMD EPYC), summing to 1.7 min.", "r²SCAN single point, 3 runs (spin-polarised): from 12 s (16 atoms, 64 k-points, light settings) to 9.8 min (128 atoms, 3×3×3 k-mesh) on 16 vCPUs (AMD EPYC), summing to 10 min.", "r²SCAN relaxation, 2 runs (spin-polarised): 10 s (8 atoms, 245 k-points, 5 steps) and 4.1 min (128 atoms, 8 k-points, 4 steps) on 16 vCPUs (AMD EPYC).", "r²SCAN single point with band energies, 4 runs (spin-polarised): from 17 s (16 atoms, 128 k-points, bands at 5 k-points) to 25 min (128 atoms, 3×3×3 k-mesh, bands at 48 k-points) on 16 vCPUs (AMD EPYC), summing to 37 min.", "The learned potential PET-OMat, relaxations of the shaken end members, with the choice of their supercell (128 atoms): 41 s on 4 vCPUs (AMD EPYC).", "icet and the learned potential PET-OMat, search for a special quasirandom structure, and its relaxation to start DFT from (128 atoms): 36 s on 4 vCPUs (AMD EPYC).", "Together these used 14 vCPU-hours.", "Of these, the runs added for a random alloy's supercell (methods run: r²SCAN, a learned potential) used 14 vCPU-hours.", "A calculation may also rest on runs that weren't added for it.", "Its runs, timed or not, include those on its pure end members."]}}